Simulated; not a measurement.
{"guest": "Si", "face": "NiAl(100)", "about": "Si on the face and between the atoms under it. That bears on whether it gathers at the face of a growing film of NiAl, or is buried in it. The face was cut from the crystal with a = 2.88 Å, with Al outermost.", "coverage": "1 Si atom in the cell, or 1.5 on each nm²", "method": "Plane-wave PAW DFT in VASP 6.6.1, with its usual datasets at 450 eV. rev-vdW-DF2 made the structures, from the proposals of the learned potential PET-MAD. RPBE, BEEF-vdW and r²SCAN+rVV10 are single points on those, with all lengths scaled to each one's own lattice. The face is an ideal one, in a small cell with no other defect, and energies are electronic unless they say otherwise. The slab is Al40Ni32, 11.5 Å thick with its lowest 24 atoms held, in a cell of 0.66 nm² by 25 Å. Its k-mesh is 3×3 for structures and 4×4 shifted for energies, which are extrapolated from a Gaussian smearing of 0.2 eV, and have a dipole correction. The slab's runs have no spin, and each state was tested for a magnet from one start in rev-vdW-DF2. Against rev-vdW-DF2's, lengths are +1.3% in RPBE, +0.7% in BEEF-vdW, -0.7% in r²SCAN+rVV10. A depth is measured from the surface that a ball of radius 4 Å traces as it rolls over the film's nuclei. An atom is on the face where that is negative, shallow down to 2.15 Å, and deep from there to 4.3 Å.", "search": "PET-MAD relaxed 52 starts of the atom, on the face and under it, and found 3 minima that leave the other atoms on their sites. DFT relaxed the lowest few of each zone, and also started in up to three shallow holes where PET-MAD has no minimum. A zone's state is the lowest that ended there. Any structure in which whole planes of the film had slid was set aside, even if lower, since these values are for the unfaulted film.", "known_errors": ["Our check against measurements, mostly quoted ones, had only lone atoms in pure metals, with no halogen and only two on a lattice site. It added the interstitials' zero-point energies. For the deepest H's energy against the enthalpy of solution in the bulk, in 14 cases (H), rev-vdW-DF2 was off by a mean 0.11 eV (24% of their mean size), and by 21% in the changes between them, which met our mark. The first figure is 42% in RPBE, 52% in BEEF-vdW and 23% in r²SCAN+rVV10. For the face's state against the deepest, beside the enthalpy of segregation, in 15 cases (C, S, Si and H), rev-vdW-DF2 was off by a mean 0.29 eV (23% of their mean size), and by 56% in the changes between them, which missed our mark. The first figure is 25% in RPBE, 25% in BEEF-vdW and 30% in r²SCAN+rVV10. Those on a lattice site were off by 0.70 eV (50%) and 0.75 eV (79%), against measurements that we had marked beforehand as weak.", "In random samples, the differences between a case's states and tops moved by a mean 0.01 eV (1% of their mean size) and at most 0.10 eV, in 174 cases, with two more k-points each way in rev-vdW-DF2. Lone atoms' formation energies then moved by a mean 0.01 eV (1% of their mean size) and at most 0.14 eV, in 171 cases. The Bader charges' grid wasn't tested.", "Our DFT code, a second code with its own datasets, differed on the energies between states and tops by a mean 0.02 eV (1% of their mean size) and at most 0.14 eV, in 122 cases, and in r²SCAN+rVV10 by a mean 0.02 eV (1% of their mean size) and at most 0.15 eV, in 122 cases. It didn't repeat the formation energies.", "On lattice sites, a larger slab moved those differences in rev-vdW-DF2 by a mean 0.11 eV (13% of their mean size) and at most 0.53 eV, in 18 cases, and the formation energies by a mean 0.09 eV (5% of their mean size) and at most 0.59 eV, in 20 cases.", "Between the atoms, a larger slab moved those differences in rev-vdW-DF2 by a mean 0.08 eV (4% of their mean size) and at most 0.37 eV, in 9 cases, and the formation energies by a mean 0.05 eV (4% of their mean size) and at most 0.20 eV, in 9 cases.", "With three times the starts, on the same potential, 1 of 119 states and 1 of 15 tops were new or over 0.05 eV lower."], "states": {"on the face": {"formation_energy_eV": {"from": "solid Si", "rev-vdW-DF2": -0.8, "RPBE": -0.9, "BEEF-vdW": -0.88, "r²SCAN+rVV10": -0.91, "range": "0.11 eV, 13% of their mean size", "signs": "agree"}, "in_rev-vdW-DF2": {"depth_Å": -2.05, "height_over_the_clean_face's_outermost_atoms_Å": 1.54, "nearest_neighbours_Å": {"Al": [2.52, 2.52, 2.52, 2.52], "Ni": [2.95]}, "bader_charge_e": -1.65, "largest_move_of_a_film_atom_Å": 0.15, "strain_energy_of_the_film_without_its_guests_on_the_structures_mesh_eV": 0.08, "wavenumbers_cm-1": "236 236 256", "it_and_its_neighbours_Å": "Si 0.00 0.00 1.54; Al 0.00 2.03 0.05; Al 2.03 0.00 0.05; Al -2.03 0.00 0.05; Al 0.00 -2.03 0.04; Ni 0.00 0.00 -1.41"}}, "shallow": "No minimum was found that leaves the other atoms on their sites. DFT's starts there ended 1 on the face and 3 with one of the film's atoms moved by over 1.5 Å. The lowest structure at that depth, with one of the film's atoms moved by over 1.5 Å, lies +0.80 eV from the state on the face, in rev-vdW-DF2 on the structures' mesh.", "deep": "No minimum was found that leaves the other atoms on their sites. DFT's starts there ended 2 with one of the film's atoms moved by over 1.5 Å. The lowest structure at that depth, with one of the film's atoms moved by over 1.5 Å, lies +2.01 eV from the state on the face, in rev-vdW-DF2 on the structures' mesh."}, "doubts": ["Some of these results are doubtful; see the notes after them."], "notes_on_the_results": {"doubts": ["The clean slab may be a magnet, as its test with spin gave no usable energy."]}, "run_times": ["rev-vdW-DF2 single points on a crystal at several volumes in VASP, 2 runs (2 atoms): 381 to 395 s each on 16 vCPUs (AMD EPYC).", "RPBE single points on a crystal at several volumes in VASP, 2 runs (2 atoms): 23 to 28 s each on 16 vCPUs (AMD EPYC).", "BEEF-vdW single points on a crystal at several volumes in VASP, 2 runs (2 atoms): 385 to 395 s each on 16 vCPUs (AMD EPYC).", "r²SCAN+rVV10 single points on a crystal at several volumes in VASP, 2 runs (2 atoms): 86 to 367 s each on 16 vCPUs (AMD EPYC).", "a search with the learned potential PET-MAD, 3 runs (72 to 73 atoms): 48 to 291 s each on 16 vCPUs (AMD EPYC, Intel Xeon).", "rev-vdW-DF2 relaxation of a slab in VASP, with the learned potential PET-MAD choosing the steps, 9 runs (72 to 73 atoms): 341 to 4,502 s each on 16 vCPUs (AMD EPYC, Intel Xeon).", "rev-vdW-DF2 single point on a slab in VASP, with Bader's charges by critic2, 2 runs (72 to 73 atoms): 515 to 564 s each on 16 vCPUs (AMD EPYC, Intel Xeon).", "RPBE, BEEF-vdW and r²SCAN+rVV10 single points on a slab in VASP, 2 runs (72 to 73 atoms): 2,121 to 3,237 s each on 16 vCPUs (AMD EPYC, Intel Xeon).", "rev-vdW-DF2 test for spin in VASP (72 atoms): 5,121 s on 16 vCPUs (AMD EPYC).", "rev-vdW-DF2 test for spin, force constants of a guest, and single point without it in VASP (73 atoms): 10,376 s on 16 vCPUs (AMD EPYC)."]}